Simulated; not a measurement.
{"formula": "Hg2CdTe2S", "space_group": "Cmc2_1", "property": "Seebeck coefficient against doping and temperature", "of": {"carriers": "holes"}, "method": {"name": "Boltzmann equation at a constant relaxation time, on r²SCAN's bands with spin–orbit coupling and without rVV10", "program": "The DFT code and BoltzTraP2 26.3.1", "known_error": "In our tests on six undoped semimetals at 300 K, it had the wrong sign in four, and missed the measured coefficients by 9 to 177 μV/K. In later tests with the DFT code on ScAs and WSi₂, whose bands overlap by over 1 eV, it had the right signs, and missed their small coefficients by up to 7 μV/K. In our tests on 18 doped crystals with gaps under 1 eV in r²SCAN, it missed 76 measured coefficients by 24 μV/K in the median, and nine in ten by under 100."}, "notes": ["BoltzTraP2 interpolated the bands from 92 k-points that symmetry leaves distinct, and misses further points near the edges by about 2 meV.", "The undoped values hang on the gap, and the coefficient above all on the assumption that electrons and holes have the same relaxation time.", "Each mass is that of one parabolic band with as many holes and the same conductivity or Seebeck coefficient. Those are of the holes alone, and count the undoped crystal's own among them.", "The values without an axis are for grains of all orientations side by side.", "While one sign of carrier conducts, the coefficient depends on how the relaxation time changes with energy, and not on its length. The second set of values has scattering in proportion to the density of states, which in doped crystals missed measurements by more, nearly always falling short, and sometimes had the wrong sign.", "The highest power factor is sought among the dopings of 10¹⁷ to 10²¹ per cm³ that give the coefficient the carriers' own sign, and leave the Fermi level within 0.5 eV of the gap.", "Doping only moves the Fermi level in the static crystal's bands, which is crude at 10²¹ per cm³. Phonon drag and polarons are left out, and whether the crystal can be so doped or so heated isn't calculated.", "The remaining notes are on the crystal's structure and ground state.", "The ground state's two gaps alone don't show whether spin–orbit coupling has inverted the bands.", "With spin–orbit coupling a gap in r²SCAN+rVV10 is usually too narrow, unless the bands are inverted, so it needn't be nearer the real one than the gap without."], "caution": "Some of these results are doubtful; see the notes after them.", "structure": {"cell": {"a": 13.361, "b": 7.68, "c": 7.307}, "sites": [["Hg", "8b", 0.1575, 0.1805, 0], ["Cd", "4a", 0, 0.3595, 0.4562], ["Te", "8b", 0.1608, 0.1709, 0.6125], ["S", "4a", 0, 0.3436, 0.1097]], "relaxed_in": "r²SCAN+rVV10", "starting_structure": "a calculated one from the Alexandria database"}, "values": {"net_doping_per_cm3": [1e+18, 1e+19, 1e+20, 1e+21], "seebeck_coefficient_microvolt_per_K": {"300 K": [112, 266, 128, 35], "600 K": [-98, 150, 201, 68], "900 K": [-97, -15, 228, 99]}, "seebeck_coefficient_with_scattering_by_density_of_states_microvolt_per_K": {"300 K": [-226, -178, 61, 2], "600 K": [-71, -150, -147, 15], "900 K": [-50, -80, -180, 3]}, "seebeck_coefficient_by_axis_microvolt_per_K": {"a": {"300 K": [117, 240, 116, 24], "600 K": [-100, 129, 186, 51], "900 K": [-101, -33, 206, 82]}, "b": {"300 K": [116, 270, 128, 35], "600 K": [-93, 159, 202, 64], "900 K": [-92, -5, 227, 89]}, "c": {"300 K": [99, 300, 140, 43], "600 K": [-102, 165, 215, 85], "900 K": [-98, -5, 247, 118]}}, "conductivity_over_relaxation_time_1e18_per_ohm_m_s": {"300 K": [0.07, 0.34, 2.9, 24], "600 K": [0.6, 0.48, 2.8, 23], "900 K": [1.5, 1.1, 2.7, 21]}, "conductivity_over_relaxation_time_by_axis_1e18_per_ohm_m_s": {"a": {"300 K": [0.085, 0.42, 3.0, 20], "600 K": [0.67, 0.51, 2.8, 18], "900 K": [1.6, 1.2, 2.6, 17]}, "b": {"300 K": [0.07, 0.35, 3.0, 25], "600 K": [0.59, 0.48, 2.9, 24], "900 K": [1.5, 1.1, 2.8, 21]}, "c": {"300 K": [0.055, 0.27, 2.7, 27], "600 K": [0.56, 0.44, 2.8, 26], "900 K": [1.5, 1.1, 2.8, 26]}}, "undoped_seebeck_coefficient_microvolt_per_K": {"300 K": -151, "600 K": -113, "900 K": -102}, "undoped_seebeck_coefficient_with_scattering_by_density_of_states_microvolt_per_K": {"300 K": -112, "600 K": -57, "900 K": -46}, "undoped_seebeck_coefficient_by_axis_microvolt_per_K": {"a": {"300 K": -147, "600 K": -113, "900 K": -105}, "b": {"300 K": -149, "600 K": -109, "900 K": -98}, "c": {"300 K": -159, "600 K": -118, "900 K": -103}}, "undoped_conductivity_over_relaxation_time_1e18_per_ohm_m_s": {"300 K": 0.14, "600 K": 0.72, "900 K": 1.6}, "undoped_conductivity_over_relaxation_time_by_axis_1e18_per_ohm_m_s": {"a": {"300 K": 0.16, "600 K": 0.79, "900 K": 1.7}, "b": {"300 K": 0.14, "600 K": 0.7, "900 K": 1.5}, "c": {"300 K": 0.12, "600 K": 0.67, "900 K": 1.6}}, "undoped_carriers_of_each_sign_per_cm3": {"300 K": 1.6e+17, "600 K": 1.4e+18, "900 K": 4.5e+18}, "fermi_level_below_the_valence_band_top_eV": {"300 K": [-0.06, 0.0, 0.09, 0.32], "600 K": [-0.17, -0.08, 0.05, 0.31], "900 K": [-0.24, -0.18, 0.0, 0.28]}, "conductivity_mass_in_electron_masses": {"300 K": [0.77, 0.83, 0.97, 1.2], "600 K": [0.95, 0.96, 1.0, 1.2], "900 K": [1.1, 1.1, 1.1, 1.3]}, "seebeck_mass_in_electron_masses": {"300 K": [0.75, 0.82, 1.1, 1.2], "600 K": [1.0, 1.0, 1.1, 1.2], "900 K": [1.1, 1.1, 1.1, 1.2]}, "highest_power_factor_over_relaxation_time_1e10_W_per_m_K2_s": {"300 K": 4.8, "600 K": 13, "900 K": 23}, "doping_at_that_power_factor_per_cm3": {"300 K": 1e+20, "600 K": 3e+20, "900 K": 5e+20}, "seebeck_coefficient_at_that_power_factor_microvolt_per_K": {"300 K": 113, "600 K": 131, "900 K": 141}, "gap_of_these_bands_eV": 0.09}, "ground_state": {"method": "r²SCAN+rVV10", "program": "dft", "energy_above_hull_meV_per_atom": 56, "magnetic_order": "none"}, "notes_on_the_results": {"notes": ["The undoped crystal's own electrons and holes change the coefficient by 10 μV/K or more up to 10¹⁸ per cm³ at 300 K, up to 10¹⁹ at 600 K and up to 10²⁰ at 900 K, and the second set's often at heavier doping and lower temperature too. Those values, of which some even have their sign reversed, hang on the gap, and on giving electrons and holes the same relaxation time. r²SCAN usually makes a gap too narrow. HSE06 gives these bands a gap of 0.47 eV.", "The bands have a gap of 0.09 eV, against a gap of 0.24 eV without spin–orbit coupling. A narrow gap or an overlap can change much with the method, and these results with it.", "Within 0.3 eV of their top, the valence bands have maxima at Γ (one valley) and at Γ (one valley, 0.06 eV lower).", "The remaining notes are on the crystal's structure and ground state.", "In r²SCAN+rVV10, a gap as narrow as this crystal's is often half the real one, or less."]}, "run_times": {"this_property": ["r²SCAN single point, 2 runs (12 atoms): 11 s (36 k-points) and 25 s (5×5×5 k-mesh) on 4 vCPUs (AMD EPYC 9R45).", "r²SCAN single point with band energies, 2 runs (12 atoms, 72 k-points): 18 s (bands at 4 k-points) and 70 s (bands at 76 k-points) on 4 vCPUs.", "r²SCAN single point with band energies (12 atoms, 72 k-points, bands at 4 k-points): 7 s on 16 vCPUs (AMD EPYC).", "r²SCAN+SOC single point with band energies, 4 runs (12 atoms, 72 k-points): from 28 s (bands at 10 k-points) to 62 s (bands at 64 k-points) on 16 vCPUs (AMD EPYC), summing to 2.7 min.", "BoltzTraP2, band interpolation and Boltzmann transport (12 atoms, 16 bands, 92 irreducible k-points): 8 s on 4 vCPUs (Intel Xeon).", "BoltzTraP2, band interpolation and search for valleys (12 atoms, 16 bands, 92 irreducible k-points): 5 s on 4 vCPUs (Intel Xeon).", "Together these used 54 vCPU-minutes."]}}